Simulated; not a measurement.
{"formula": "TiS", "space_group": "Pnma", "property": "relaxed structure and formation energy", "method": {"name": "r²SCAN", "program": "dft", "known_error": "On compounds other than oxides and halides in our tests, it missed measured formation enthalpies by 0.06 eV per atom and volumes by 1.6% on average. Its competing phases and elements may have used any of our builds. Put on one zero, their energies agreed within 0.13 meV per atom in nine of ten, but about one magnetic run in fifty ended in another state."}, "notes": ["A learned potential took the relaxation's first steps, and DFT finished it. No distortion of lower symmetry was looked for, except any that an order of spins or orbitals brings, so the crystal may be unstable against one.", "The hull is built from a list of measured and predicted phases of these elements, in the same method. Most of those were relaxed by a learned potential and then loosely by DFT, which in a few left the potential's cell as it was.", "In our tests the cohesive energies of 22 transition metals missed by 0.4 eV per atom on average, and a compound carries its elements' errors in proportion.", "The states at the Fermi level are averaged over about 0.1 eV.", "The formation energy is relative to ω-Ti (lower in r²SCAN than its usual form) and orthorhombic S₈."], "structure": {"cell": {"a": 6.22, "b": 3.322, "c": 5.88}, "sites": [["Ti", "4c", 0.0038, 0.25, 0.2047], ["S", "4c", 0.2271, 0.25, 0.5833]], "relaxed_in": "r²SCAN", "before_relaxation": {"source": "a calculated one from the Open Quantum Materials Database", "space_group": "Pnma", "cell": {"a": 6.276, "b": 3.306, "c": 5.824}, "sites": [["Ti", "4c", 0.0043, 0.25, 0.2108], ["S", "4c", 0.2299, 0.25, 0.5818]]}}, "values": {"formation_energy_eV_per_atom": -1.592, "energy_above_hull_meV_per_atom": 59, "cohesive_energy_eV_per_atom": 5.41, "band_gap_eV": 0.0, "states_at_fermi_level_per_eV_per_atom": 0.44, "unenhanced_sommerfeld_coefficient_mJ_per_K2_per_mol_of_atoms": 1.03, "density_g_per_cm3": 4.37, "volume_Å3_per_atom": 15.19, "magnetic_order": "none", "dimensions_of_bonding": 3, "is_polar": false, "nearest_neighbours_Å": {"Ti–S": 2.41}, "neighbours": {"Ti": "6 S at 2.41 to 2.62 Å and 6 Ti (2 at 2.93, 2 at 3.16 and 2 at 3.32 Å) [TiS₆ octahedron, angles 82 to 106°]", "S": "6 Ti at 2.41 to 2.62 Å"}, "lowest_mixture_of_other_formulas": [{"formula": "Ti3S4", "space_group": "P6_3/m", "share_of_atoms": 0.7, "formation_energy_eV_per_atom": -1.663, "structure_is_by_analogy": true}, {"formula": "Ti2S", "space_group": "Pnnm", "share_of_atoms": 0.3, "formation_energy_eV_per_atom": -1.209, "structure_is_from": "the Materials Project"}], "energy_above_that_mixture_meV_per_atom": -65}, "measured": ["Measured on TiS (P63/mmc): density 4.57 g/cm³ (x-ray).", "Measured on TiS (P63/mmc): formation enthalpy -65 kcal/mol (298 K).", "Measured on TiS (NiAs type, P63/mmc): formation enthalpy -271.96 kJ/mol, or -1.4093 eV/atom (298 K).", "Measured on TiS (P63/mmc): formation enthalpy -269.8 kJ/mol, or -1.398 eV/atom (thermochemical tables of Kubaschewski et al.).", "Measured on TiS (R-3m): volume 14.86 Å³/atom (diffraction)."], "notes_on_the_results": {"notes": ["Through its 6 S, Ti shares faces with 2 Ti, edges with 6 Ti, and corners with 12 Ti (Ti–S–Ti 127 to 139°).", "The crystal lies 59 meV per atom above another structure of this formula, one from the Materials Project in space group P-6m2. That structure has a formation energy of −1.651 eV per atom and 14.8 Å³ per atom, and is listed with 2 atoms in its primitive cell. On its own mesh of k-points, that structure's gap is zero in r²SCAN. The Materials Project or the COD lists a sample in that space group.", "The relaxed crystal is itself among the listed phases, one built by analogy.", "No lower state came from starting with parallel or opposed spins."]}, "run_times": {"relaxation_and_ground_state": ["The learned potential PET-MAD, first guess at the structure, which DFT may not use (8 atoms): 10 s on 4 vCPUs (AMD EPYC).", "r²SCAN single point, 10 runs (8 atoms): from 7 s (270 k-points, light settings) to 19 s (270 k-points, spin-polarised, light settings) on 4 vCPUs (AMD EPYC), summing to 2.3 min.", "r²SCAN single point, 2 runs (16 atoms, 128 k-points, spin-polarised, light settings): 8 to 10 s each on 16 vCPUs (AMD EPYC).", "r²SCAN relaxation (8 atoms, 320 k-points, 5 steps): 6 s on 16 vCPUs (AMD EPYC).", "r²SCAN single point with band energies (8 atoms, 360 k-points, bands at 318 k-points): 6 s on 16 vCPUs (AMD EPYC).", "Together these used 18 vCPU-minutes."]}}